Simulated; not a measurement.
{"formula": "Ca5MnO6", "space_group": "C2/m", "property": "dielectric response", "method": {"name": "r²SCAN+U (U = 1.7 eV on Mn) finite displacements for the vibrations and the Born charges, by forces and Berry phases, and HSE06 perturbation theory for the electronic permittivity, at 0 K, in its magnetic order and averaged over that order's domains", "program": "dft", "known_error": "In our tests of this method on magnetic insulators in which HSE06 gave a value, most of them with a U, the electronic permittivity was typically 5% from the measured one (12 crystals, whose mean errors reached 10%), and the static one typically 7% (15, many measured at room temperature, whose mean errors reached 21%)."}, "notes": ["The indices and the reflectance, at normal incidence, hold well below the gap and above the vibrations, and the polarisability is by Clausius and Mossotti's relation. A single permittivity is a mean over directions, and the single index and the reflectance follow from the mean electronic permittivity. The principal indices are listed lowest first, and the birefringence is their spread.", "Tensors have x along a and y in the plane of a and b, and a Born tensor is that of the atom at its site's listed position, with a row for each direction of the field. An element's sites are numbered in the structure's order.", "The listed frequencies are harmonic, at Γ and transverse, with each degenerate set given once. Stability away from Γ wasn't calculated.", "The remaining notes are on the crystal's structure and ground state.", "In our tests on oxides of divalent Mn or Ni, the gap in r²SCAN with a U was mostly too narrow, by up to 1.8 eV.", "r²SCAN+U can choose the wrong magnetic order, or give one to a crystal that really has none."], "caution": "Some of these results are doubtful; see the notes after them.", "values": {"static_permittivity": 17.4, "electronic_permittivity": 3.51, "ionic_permittivity": 13.9, "refractive_index": 1.87, "principal_refractive_indices": [1.87, 1.874, 1.878], "birefringence": 0.008, "reflectance_below_the_gap": 0.092, "electronic_polarisability_Å3_per_formula_unit": 17.3, "static_permittivity_tensor": [[15.7, 0, 0.4], [0, 18.6, 0], [0.4, 0, 18.1]], "electronic_permittivity_tensor": [[3.5, 0, 0], [0, 3.53, 0], [0, 0, 3.51]], "born_charges_e": [{"site": "Ca1", "mean": 2.34, "tensor": [[2.24, 0, -0.15], [0, 2.34, 0], [-0.14, 0, 2.44]]}, {"site": "Ca2", "mean": 2.35, "tensor": [[2.4, 0, 0.06], [0, 2.33, 0], [0.06, 0, 2.31]]}, {"site": "Ca3", "mean": 2.37, "tensor": [[2.43, 0, 0], [0, 2.33, 0], [0, 0, 2.36]]}, {"site": "Mn", "mean": 2.27, "tensor": [[2.11, 0, 0.02], [0, 2.45, 0], [0.02, 0, 2.26]]}, {"site": "O1", "mean": -2.33, "tensor": [[-2.33, 0, 0.05], [0, -2.43, 0], [0.05, 0, -2.24]]}, {"site": "O2", "mean": -2.36, "tensor": [[-2.42, 0, -0.03], [0, -2.33, 0], [-0.04, 0, -2.34]]}, {"site": "O3", "mean": -2.33, "tensor": [[-2.26, 0, -0.02], [0, -2.29, 0], [-0.02, 0, -2.44]]}], "infrared_active_frequencies_cm-1": [98, 117, 160, 184, 196, 205, 234, 252, 265, 291, 300, 307, 312, 349, 358, 378, 416, 519], "permittivity_that_each_adds": [1.43, 1.25, 0.46, 0.04, 0.0, 0.17, 1.47, 2.2, 2.56, 0.9, 1.29, 0.98, 0.34, 0.39, 0.34, 0.02, 0.09, 0.0], "other_optical_frequencies_cm-1": [153, 156, 197, 229, 249, 249, 299, 310, 321, 339, 351, 357, 416, 479, 530], "highest_polar_longitudinal_frequency_cm-1": 580}, "structure": {"cell": {"a": 17.358, "b": 3.354, "c": 5.802, "beta": 109.39}, "sites": [["Ca", "2a", 0, 0, 0], ["Ca", "4i", 0.1647, 0, 0.8299], ["Ca", "4i", 0.335, 0, 0.6657], ["Mn", "2d", 0, 0.5, 0.5], ["O", "4i", 0.0793, 0, 0.4197], ["O", "4i", 0.2491, 0, 0.2521], ["O", "4i", 0.418, 0, 0.0893]], "relaxed_in": "r²SCAN+U (U = 1.7 eV on Mn)", "starting_structure": "a calculated one from the Materials Project"}, "ground_state": {"method": "r²SCAN+U", "program": "dft", "energy_above_hull_meV_per_atom": 16, "magnetic_order": "antiferromagnetic"}, "notes_on_the_results": {"notes": ["Those differ slightly, which adds to the error of any difference between the runs, and can by itself fail a check.", "Perturbation theory here doesn't take r²SCAN with spin, so the electronic permittivity is HSE06's, on the same structure. The field's k-mesh was a little too coarse. So HSE06's response is corrected by half of the change that PBEsol+U shows from that mesh to a converged one, since HSE06's electronic permittivity changed by about that share in our tests. Uncorrected, the mean electronic permittivity is 3.49.", "Of the 13.9 that the ions add to the mean permittivity, 2.56 comes from the vibration at 265 cm⁻¹ (kinetic energy 68% O and 31% Ca), 2.20 from that at 252 cm⁻¹ (80% O and 20% Ca) and 1.47 from that at 234 cm⁻¹ (48% Ca and 45% O). The lowest vibration that adds 0.1 or more is at 98 cm⁻¹ (80% Mn and 14% Ca), and adds 1.43. The polar vibrations' mean frequency, weighted by what each adds and taken over inverse squares, is 185 cm⁻¹.", "The lowest optical vibration's kinetic energy is 80% Mn and 14% Ca, and the highest one's 81% O and 19% Ca.", "The structure's symmetry forbids piezoelectricity.", "For comparison, the crystal was relaxed again and calculated wholly in PBEsol, with a U of 3.9 eV on Mn. Its volume there is 1.5% smaller. Its gap on the k-mesh is then 3.24 eV. That gives a mean electronic permittivity of 4.02 and a static one of 18.8, with the lowest vibration at 100 cm⁻¹. That relaxation, and any run in PBEsol with phonons or Berry phases, count in this record's times, but not in its values."]}, "run_times": {"this_property": ["r²SCAN+U finite-difference Γ-point phonons with their ground state (24 atoms, 36 k-points, spin-polarised): 3.3 min on 16 vCPUs (AMD EPYC).", "r²SCAN+U single point with Berry-phase polarisation, 37 runs (24 atoms, 48 k-points, spin-polarised): 6 to 49 s each on 16 vCPUs, summing to 13 min.", "HSE06 single point (24 atoms, 12 k-points, spin-polarised): 41 s on 16 vCPUs (Intel Xeon).", "HSE06 DFPT permittivity and Born charges with their ground state (24 atoms, 12 k-points, spin-polarised): 9.4 min on 32 vCPUs (AMD EPYC).", "PBEsol+U single point (24 atoms, 36 k-points, spin-polarised): 15 s on 4 vCPUs (AMD EPYC 9R45).", "PBEsol+U single point (24 atoms, 144 k-points, spin-polarised): 14 s on 16 vCPUs (AMD EPYC).", "PBEsol+U single point (24 atoms, 144 k-points, spin-polarised): 3 s on one H100 GPU.", "PBEsol+U single point with band energies, 4 runs (24 atoms, 144 k-points, spin-polarised): from 24 s (bands at 104 k-points) to 37 s (bands at 145 k-points) on 16 vCPUs, summing to 2.1 min.", "PBEsol+U DFPT permittivity and Born charges with their ground state (24 atoms, 12 k-points, spin-polarised): 35 s on 16 vCPUs (AMD EPYC).", "PBEsol+U DFPT permittivity and Born charges with their ground state (24 atoms, 36 k-points, further k-points of its own for the field's response, spin-polarised): 42 s on 16 vCPUs (Intel Xeon).", "PBEsol+U relaxation (24 atoms, 36 k-points, spin-polarised, 5 steps): 18 s on 16 vCPUs (AMD EPYC).", "PBEsol+U DFPT Γ-point phonons, permittivity and Born charges with their ground state (24 atoms, 36 k-points, further k-points of its own for the field's response, spin-polarised): 56 s on 16 vCPUs (AMD EPYC).", "Together these used 11 vCPU-hours and 3 s of an H100."]}}